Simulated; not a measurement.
{"formula": "SrScAs", "space_group": "I4/mmm", "property": "magnetic ground state among collinear orders", "method": {"name": "r²SCAN+rVV10", "program": "dft", "known_error": "On metals with no moment on V to Ni or in an f shell in our tests, it told rightly whether a magnet has a net moment or is an antiferromagnet in 4 of 7, gave moments to 7 of 18 that have no magnetic order, and made weak magnets' moments several times too large. Its competing phases and elements may have used any of our builds. Put on one zero, their energies agreed within 0.13 meV per atom in nine of ten, but about one magnetic run in fifty ended in another state."}, "notes": ["The moments are spins alone, and a site's is that within a sphere whose radius is about 0.4 of its atom's shortest bond.", "The polarisation is averaged over about 0.1 eV.", "r²SCAN+rVV10 can give a metal moments that are too large, or that the real one lacks, and can choose the wrong order."], "caution": "Some of these results are doubtful; see the notes after them.", "values": {"magnetic_order": "ferromagnetic", "kind_of_order_is_decided_in_this_method": true, "net_moment_μB_per_formula_unit": 0.81, "magnetisation_T": 0.12, "site_moments_μB": {"Sr": 0.05, "Sc": 0.46}, "spin_polarisation_at_fermi_level_percent": 56, "list_of_orders": [{"order": "parallel spins", "energy_meV_per_magnetic_atom": 0}, {"order": "spins opposed in none of the Sc–Sc pairs at 3.12 Å, none of the bridged Sc–Sc pairs at 4.41 Å and all of the Sc–Sc pairs at 7.99 Å", "energy_meV_per_magnetic_atom": 2.8}, {"order": "spins opposed in 1/4 of the Sc–Sc pairs at 3.12 Å, half of the bridged Sc–Sc pairs at 4.41 Å and none of the Sc–Sc pairs at 7.99 Å", "energy_meV_per_magnetic_atom": 23}]}, "structure": {"cell": {"a": 4.414, "c": 15.978}, "sites": [["Sr", "4e", 0, 0, 0.1749], ["Sc", "4c", 0, 0.5, 0], ["As", "4e", 0, 0, 0.3803]], "relaxed_in": "r²SCAN+rVV10", "starting_structure": "a calculated one from the Alexandria database"}, "ground_state": {"method": "r²SCAN+rVV10", "program": "dft", "energy_above_hull_meV_per_atom": 40}, "notes_on_the_results": {"notes": ["By their coarse meshes of k-points, the list's energies can be several meV off.", "This is the lowest state found from ten collinear starts. The list's distances and energies, per Sc, are from rougher runs with fewer k-points, on the structure relaxed from parallel spins. With the full k-points, and relaxed only where that promised a gain, the best other state lies 4.6 meV per Sc higher. The list leaves out further states, from +43 up."]}}